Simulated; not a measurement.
{"material": "monolayer h-BN on Ta(111)", "family": "monolayer boron nitride on conductors", "design": {"channel": "h-BN", "contact": "Ta", "face": "(111)"}, "system": "monolayer h-BN on Ta(111)", "channel": "h-BN", "contact": "Ta", "contact_structure": "bcc", "contact_face": "(111)", "method": "One unstrained sheet on a slab of the contact, relaxed in r²SCAN+rVV10 by our DFT code, with 0.1 eV of Gaussian smearing, from a structure that the learned potential PET-MAD had chosen and relaxed. The free sheet's HSE06 band edges, with spin–orbit shifts from r²SCAN in VASP, are placed by the electrostatic potential at the sheet's innermost atoms. The values are the cells' weighted mean.", "check_against_measurements": {"summary": "Against published spectra on nine clean conductors (graphite, and faces of Cu, Ni, Pt, Ir, Rh and Ru, such as those of Fernandez et al.), the hole barriers were all too low, by 0.49 eV on average. The change from one contact to another was 0.40 eV off (root mean square), against 0.93 for predicting no change, or 0.39 against 0.52 without Ni. Rh counts at the upper of its two bands, and Ru at an upper band that was read by eye from a figure of Brugger et al. (2008). With the value that they state, the change is 1.14 eV off, against 1.44. A tenth measured contact gave no result. The other properties, the metallic compounds and the layered conductors but graphite weren't compared. These figures are from single relaxations, with no second start close to the contact.", "properties": {"hole barrier": {"bar": "missed, with an error in a change of 1.14 eV if Ru counts at its source's own value, against a bar of 0.40 and 1.44 for predicting no change, though the least resolved change rests on the 0.40 eV that its upper band gives", "least_change_taken_as_resolved": "0.4 eV"}}}, "known_limit": "A grown sheet's large moiré, with its tightly and loosely bound regions, isn't represented. Free h-BN's calculated conduction edge lies at Γ and near the vacuum level, so it is probably a diffuse state outside the sheet, which a contact would move. It was shifted rigidly all the same. The barrier to the sheet's own band at K is about 0.5 eV higher. The relaxation finds one minimum, from a learned potential's choice, though the sheet may have both a close one and a distant one.", "limits": "This is an ideal, clean and static contact to an undoped sheet, unlike a metal that is evaporated straight onto one. The free sheet's edges are moved rigidly, which leaves out the contact's screening of the gap and the mixing of their states. Barriers read from transistors can be far lower. Only pure Fe, Co and Ni have spin, and no charge density wave is looked for. The sheet can shift one thin slab's work function by up to about 0.3 eV.", "definitions": "The electron barrier is the sheet's conduction edge less the Fermi level, and the hole barrier the Fermi level less its valence edge. The spacing is between the two facing planes of atoms. The work of separation parts the two without letting either relax.", "free_sheet": {"structure": "honeycomb", "lattice_A": [2.499, 2.499], "ionisation_energy_eV": 6.576, "electron_affinity_eV": 0.955}, "values": {"electron_barrier_eV": 1.403, "hole_barrier_eV": 4.217, "work_function_of_slab_underside_eV": 3.929, "vacuum_level_change_on_adding_sheet_eV": -1.326, "rigid_work_of_separation_J_per_m2": 0.488, "spacing_between_outer_planes_A": 2.863}, "cells": [{"contact_thickness": "8 planes", "contact_strains": [0.0134, 0.0134], "area_A2": 135.25, "weight": 0.5, "values": {"electron_barrier_eV": 1.328, "hole_barrier_eV": 4.293, "work_function_of_slab_underside_eV": 3.906, "vacuum_level_change_on_adding_sheet_eV": -1.358, "rigid_work_of_separation_J_per_m2": 0.503, "spacing_between_outer_planes_A": 2.83}, "largest_force_eV_per_A": 0.018, "structure_from_learned_potential": {"cell_A": [[12.497, 0.0, 0.0], [-6.249, 10.823, 0.0], [0.0, 0.0, 22.711]], "symbols": ["B", "N", "B", "N", "B", "N", "B", "N", "B", "N", "B", "N", "B", "N", "B", "N", "B", "N", "B", "N", "B", "N", "B", "N", "B", "N", "B", "N", "B", "N", "B", "N", "B", "N", "B", "N", "B", "N", "B", "N", "B", "N", "B", "N", "B", "N", "B", "N", "B", "N", "Ta", "Ta", "Ta", "Ta", "Ta", "Ta", "Ta", "Ta", "Ta", "Ta", "Ta", "Ta", "Ta", "Ta", "Ta", "Ta", "Ta", "Ta", "Ta", "Ta", "Ta", "Ta", "Ta", "Ta", "Ta", "Ta", "Ta", "Ta", "Ta", "Ta", "Ta", "Ta", "Ta", "Ta", "Ta", "Ta", "Ta", "Ta", "Ta", "Ta", "Ta", "Ta", "Ta", "Ta", "Ta", "Ta", "Ta", "Ta", "Ta", "Ta", "Ta", "Ta", "Ta", "Ta", "Ta", "Ta"], "positions_A": [[6.25, 10.781, 15.697], [6.25, 12.221, 15.591], [4.992, 12.946, 15.653], [4.996, 14.389, 15.703], [3.762, 15.111, 15.582], [3.763, 16.549, 15.556], [2.505, 17.262, 15.539], [2.509, 18.719, 15.474], [1.248, 19.44, 15.58], [1.25, 20.884, 15.629], [8.753, 10.79, 15.664], [8.746, 12.236, 15.691], [7.503, 12.945, 15.545], [7.496, 14.397, 15.451], [6.232, 15.102, 15.523], [6.26, 16.533, 15.29], [4.985, 17.261, 15.286], [4.976, 18.721, 15.281], [3.752, 19.461, 15.53], [3.755, 20.888, 15.71], [11.243, 10.774, 15.571], [11.237, 12.231, 15.485], [9.983, 12.964, 15.645], [10.002, 14.4, 15.658], [8.76, 15.122, 15.506], [8.748, 16.566, 15.526], [7.519, 17.273, 15.275], [7.516, 18.741, 15.28], [6.245, 19.461, 15.273], [6.241, 20.877, 15.531], [13.734, 10.786, 15.529], [13.74, 12.222, 15.678], [12.505, 12.956, 15.6], [12.499, 14.39, 15.705], [11.255, 15.103, 15.595], [11.262, 16.564, 15.483], [9.995, 17.286, 15.569], [10.002, 18.713, 15.71], [8.767, 19.429, 15.528], [8.746, 20.877, 15.477], [16.248, 10.785, 15.588], [16.242, 12.217, 15.711], [14.992, 12.924, 15.657], [15.0, 14.377, 15.49], [13.738, 15.112, 15.611], [13.757, 16.548, 15.688], [12.522, 17.282, 15.656], [12.509, 18.718, 15.711], [11.252, 19.435, 15.683], [11.25, 20.884, 15.645], [0.001, 0.009, 13.112], [4.505, 1.518, 13.09], [0.895, 4.632, 13.178], [-2.689, 7.719, 13.166], [8.911, 3.136, 13.09], [5.311, 6.153, 13.091], [1.772, 9.271, 13.177], [4.455, 8.755, 12.247], [-3.565, 10.301, 12.246], [-0.899, 2.586, 12.247], [8.012, 5.676, 12.248], [7.162, 1.035, 12.246], [3.568, 4.097, 12.248], [-0.004, 7.214, 12.281], [2.678, 6.7, 11.534], [7.141, 8.246, 11.534], [9.819, 0.515, 11.534], [6.249, 3.608, 11.534], [-0.893, 9.792, 11.534], [1.785, 2.062, 11.534], [-1.785, 5.154, 11.534], [0.893, 4.638, 10.464], [5.356, 6.184, 10.464], [1.785, 9.277, 10.464], [4.463, 1.546, 10.464], [-2.678, 7.731, 10.464], [0.0, 0.0, 10.464], [8.926, 3.092, 10.464], [-0.893, 2.577, 9.579], [3.571, 4.123, 9.579], [0.0, 7.215, 9.579], [-3.571, 10.308, 9.579], [8.034, 5.669, 9.579], [4.463, 8.761, 9.579], [7.141, 1.031, 9.579], [9.819, 0.515, 8.455], [1.785, 2.062, 8.455], [-1.785, 5.154, 8.455], [7.141, 8.246, 8.455], [6.249, 3.608, 8.455], [2.678, 6.7, 8.455], [-0.893, 9.792, 8.455], [1.785, 9.277, 7.729], [12.497, 0.0, 7.729], [8.926, 3.092, 7.729], [5.356, 6.184, 7.729], [4.463, 1.546, 7.729], [0.893, 4.638, 7.729], [-2.678, 7.731, 7.729], [0.0, 7.215, 7.0], [4.463, 8.761, 7.0], [7.141, 1.031, 7.0], [3.571, 4.123, 7.0], [-3.571, 10.308, 7.0], [-0.893, 2.577, 7.0], [8.034, 5.669, 7.0]]}, "structure_after_dft": {"cell_A": [[12.497, 0.0, 0.0], [-6.249, 10.823, 0.0], [0.0, 0.0, 22.711]], "symbols": ["B", "N", "B", "N", "B", "N", "B", "N", "B", "N", "B", "N", "B", "N", "B", "N", "B", "N", "B", "N", "B", "N", "B", "N", "B", "N", "B", "N", "B", "N", "B", "N", "B", "N", "B", "N", "B", "N", "B", "N", "B", "N", "B", "N", "B", "N", "B", "N", "B", "N", "Ta", "Ta", "Ta", "Ta", "Ta", "Ta", "Ta", "Ta", "Ta", "Ta", "Ta", "Ta", "Ta", "Ta", "Ta", "Ta", "Ta", "Ta", "Ta", "Ta", "Ta", "Ta", "Ta", "Ta", "Ta", "Ta", "Ta", "Ta", "Ta", "Ta", "Ta", "Ta", "Ta", "Ta", "Ta", "Ta", "Ta", "Ta", "Ta", "Ta", "Ta", "Ta", "Ta", "Ta", "Ta", "Ta", "Ta", "Ta", "Ta", "Ta", "Ta", "Ta", "Ta", "Ta", "Ta", "Ta"], "positions_A": [[6.207, 10.742, 15.827], [6.207, 12.186, 15.807], [4.952, 12.905, 15.79], [4.952, 14.348, 15.835], [3.721, 15.076, 15.69], [3.71, 16.512, 15.787], [2.459, 17.231, 15.748], [2.462, 18.679, 15.767], [1.209, 19.402, 15.803], [1.21, 20.844, 15.852], [8.708, 10.747, 15.828], [8.707, 12.192, 15.826], [7.458, 12.908, 15.773], [7.457, 14.355, 15.736], [6.2, 15.069, 15.787], [6.21, 16.512, 15.769], [4.956, 17.232, 15.763], [4.953, 18.679, 15.771], [3.708, 19.41, 15.808], [3.71, 20.851, 15.855], [11.201, 10.731, 15.681], [11.191, 12.183, 15.482], [9.939, 12.917, 15.681], [9.96, 14.356, 15.724], [8.712, 15.076, 15.728], [8.707, 16.518, 15.773], [7.46, 17.239, 15.764], [7.457, 18.684, 15.78], [6.204, 19.404, 15.754], [6.203, 20.845, 15.756], [13.697, 10.746, 15.696], [13.699, 12.187, 15.704], [12.462, 12.914, 15.554], [12.456, 14.352, 15.625], [11.209, 15.067, 15.574], [11.21, 16.53, 15.516], [9.948, 17.246, 15.7], [9.96, 18.676, 15.846], [8.712, 19.394, 15.781], [8.703, 20.84, 15.688], [16.206, 10.743, 15.746], [16.2, 12.183, 15.792], [14.955, 12.888, 15.656], [14.966, 14.344, 15.48], [13.698, 15.076, 15.569], [13.709, 16.51, 15.742], [12.472, 17.246, 15.701], [12.46, 18.678, 15.834], [11.209, 19.399, 15.816], [11.204, 20.843, 15.824], [-0.001, 0.004, 12.885], [4.522, 1.464, 12.921], [0.904, 4.643, 12.9], [-2.682, 7.718, 12.896], [8.947, 3.181, 12.92], [5.265, 6.161, 12.918], [1.791, 9.286, 12.902], [4.465, 8.752, 12.13], [-3.564, 10.31, 12.131], [-0.902, 2.584, 12.131], [8.007, 5.676, 12.14], [7.161, 1.048, 12.146], [3.575, 4.092, 12.14], [0.002, 7.217, 12.129], [2.678, 6.7, 11.356], [7.141, 8.246, 11.356], [9.819, 0.515, 11.356], [6.249, 3.608, 11.356], [-0.893, 9.792, 11.356], [1.785, 2.062, 11.356], [-1.785, 5.154, 11.356], [0.893, 4.638, 10.301], [5.356, 6.184, 10.301], [1.785, 9.277, 10.301], [4.463, 1.546, 10.301], [-2.678, 7.731, 10.301], [0.0, 0.0, 10.301], [8.926, 3.092, 10.301], [-0.893, 2.577, 9.462], [3.571, 4.123, 9.462], [0.0, 7.215, 9.462], [-3.571, 10.308, 9.462], [8.034, 5.669, 9.462], [4.463, 8.761, 9.462], [7.141, 1.031, 9.462], [9.819, 0.515, 8.386], [1.785, 2.062, 8.386], [-1.785, 5.154, 8.386], [7.141, 8.246, 8.386], [6.249, 3.608, 8.386], [2.678, 6.7, 8.386], [-0.893, 9.792, 8.386], [1.785, 9.277, 7.59], [12.497, 0.0, 7.59], [8.926, 3.092, 7.59], [5.356, 6.184, 7.59], [4.463, 1.546, 7.59], [0.893, 4.638, 7.59], [-2.678, 7.731, 7.59], [0.0, 7.215, 6.902], [4.463, 8.761, 6.902], [7.141, 1.031, 6.902], [3.571, 4.123, 6.902], [-3.571, 10.308, 6.902], [-0.893, 2.577, 6.902], [8.034, 5.669, 6.902]]}}, {"contact_thickness": "9 planes", "contact_strains": [0.0134, 0.0134], "area_A2": 135.25, "weight": 0.5, "values": {"electron_barrier_eV": 1.479, "hole_barrier_eV": 4.142, "work_function_of_slab_underside_eV": 3.951, "vacuum_level_change_on_adding_sheet_eV": -1.295, "rigid_work_of_separation_J_per_m2": 0.472, "spacing_between_outer_planes_A": 2.896}, "largest_force_eV_per_A": 0.012, "structure_from_learned_potential": {"cell_A": [[12.497, 0.0, 0.0], [-6.249, 10.823, 0.0], [0.0, 0.0, 24.542]], "symbols": ["B", "N", "B", "N", "B", "N", "B", "N", "B", "N", "B", "N", "B", "N", "B", "N", "B", "N", "B", "N", "B", "N", "B", "N", "B", "N", "B", "N", "B", "N", "B", "N", "B", "N", "B", "N", "B", "N", "B", "N", "B", "N", "B", "N", "B", "N", "B", "N", "B", "N", "Ta", "Ta", "Ta", "Ta", "Ta", "Ta", "Ta", "Ta", "Ta", "Ta", "Ta", "Ta", "Ta", "Ta", "Ta", "Ta", "Ta", "Ta", "Ta", "Ta", "Ta", "Ta", "Ta", "Ta", "Ta", "Ta", "Ta", "Ta", "Ta", "Ta", "Ta", "Ta", "Ta", "Ta", "Ta", "Ta", "Ta", "Ta", "Ta", "Ta", "Ta", "Ta", "Ta", "Ta", "Ta", "Ta", "Ta", "Ta", "Ta", "Ta", "Ta", "Ta", "Ta", "Ta", "Ta", "Ta", "Ta", "Ta", "Ta", "Ta", "Ta", "Ta", "Ta"], "positions_A": [[7.518, 5.872, 17.458], [7.517, 7.315, 17.425], [6.269, 8.037, 17.477], [6.268, 9.48, 17.489], [5.014, 10.199, 17.512], [5.018, 11.644, 17.534], [3.768, 12.364, 17.519], [3.768, 13.809, 17.471], [2.518, 14.533, 17.481], [2.522, 15.977, 17.414], [10.012, 5.866, 17.237], [10.004, 7.316, 17.059], [8.757, 8.038, 17.292], [8.77, 9.476, 17.405], [7.521, 10.199, 17.479], [7.518, 11.644, 17.504], [6.267, 12.37, 17.518], [6.267, 13.814, 17.467], [5.016, 14.532, 17.411], [5.014, 15.972, 17.272], [12.512, 5.871, 17.192], [12.516, 7.315, 17.192], [11.267, 8.041, 17.155], [11.267, 9.481, 17.268], [10.017, 10.2, 17.371], [10.017, 11.644, 17.431], [8.766, 12.366, 17.485], [8.768, 13.808, 17.473], [7.519, 14.524, 17.37], [7.522, 15.964, 17.165], [15.02, 5.87, 17.302], [15.018, 7.313, 17.307], [13.768, 8.033, 17.21], [13.774, 9.487, 17.166], [12.514, 10.205, 17.288], [12.517, 11.638, 17.448], [11.269, 12.364, 17.481], [11.267, 13.809, 17.534], [10.015, 14.53, 17.494], [10.012, 15.974, 17.455], [17.513, 5.87, 17.495], [17.516, 7.315, 17.471], [16.264, 8.035, 17.422], [16.262, 9.477, 17.465], [15.021, 10.207, 17.376], [15.016, 11.644, 17.49], [13.765, 12.363, 17.496], [13.765, 13.808, 17.525], [12.516, 14.53, 17.542], [12.518, 15.972, 17.521], [-0.001, -0.016, 13.96], [4.461, 1.522, 13.974], [0.91, 4.649, 13.998], [-2.672, 7.699, 14.021], [8.945, 3.102, 13.97], [5.342, 6.195, 13.971], [1.757, 9.287, 14.002], [4.449, 8.759, 13.19], [-3.568, 10.29, 13.191], [-0.886, 2.578, 13.19], [8.034, 5.671, 13.185], [7.142, 1.028, 13.188], [3.568, 4.117, 13.186], [-0.005, 7.211, 13.19], [2.678, 6.7, 12.494], [7.141, 8.246, 12.494], [9.819, 0.515, 12.494], [6.249, 3.608, 12.494], [-0.893, 9.792, 12.494], [1.785, 2.062, 12.494], [-1.785, 5.154, 12.494], [0.893, 4.638, 11.381], [5.356, 6.184, 11.381], [1.785, 9.277, 11.381], [4.463, 1.546, 11.381], [-2.678, 7.731, 11.381], [0.0, 0.0, 11.381], [8.926, 3.092, 11.381], [-0.893, 2.577, 10.475], [3.571, 4.123, 10.475], [0.0, 7.215, 10.475], [-3.571, 10.308, 10.475], [8.034, 5.669, 10.475], [4.463, 8.761, 10.475], [7.141, 1.031, 10.475], [9.819, 0.515, 9.585], [1.785, 2.062, 9.585], [-1.785, 5.154, 9.585], [7.141, 8.246, 9.585], [6.249, 3.608, 9.585], [2.678, 6.7, 9.585], [-0.893, 9.792, 9.585], [1.785, 9.277, 8.459], [12.497, 0.0, 8.459], [8.926, 3.092, 8.459], [5.356, 6.184, 8.459], [4.463, 1.546, 8.459], [0.893, 4.638, 8.459], [-2.678, 7.731, 8.459], [0.0, 7.215, 7.751], [4.463, 8.761, 7.751], [7.141, 1.031, 7.751], [3.571, 4.123, 7.751], [-3.571, 10.308, 7.751], [-0.893, 2.577, 7.751], [8.034, 5.669, 7.751], [-1.785, 5.154, 7.0], [2.678, 6.7, 7.0], [-0.893, 9.792, 7.0], [1.785, 2.062, 7.0], [7.141, 8.246, 7.0], [9.819, 0.515, 7.0], [6.249, 3.608, 7.0]]}, "structure_after_dft": {"cell_A": [[12.497, 0.0, 0.0], [-6.249, 10.823, 0.0], [0.0, 0.0, 24.542]], "symbols": ["B", "N", "B", "N", "B", "N", "B", "N", "B", "N", "B", "N", "B", "N", "B", "N", "B", "N", "B", "N", "B", "N", "B", "N", "B", "N", "B", "N", "B", "N", "B", "N", "B", "N", "B", "N", "B", "N", "B", "N", "B", "N", "B", "N", "B", "N", "B", "N", "B", "N", "Ta", "Ta", "Ta", "Ta", "Ta", "Ta", "Ta", "Ta", "Ta", "Ta", "Ta", "Ta", "Ta", "Ta", "Ta", "Ta", "Ta", "Ta", "Ta", "Ta", "Ta", "Ta", "Ta", "Ta", "Ta", "Ta", "Ta", "Ta", "Ta", "Ta", "Ta", "Ta", "Ta", "Ta", "Ta", "Ta", "Ta", "Ta", "Ta", "Ta", "Ta", "Ta", "Ta", "Ta", "Ta", "Ta", "Ta", "Ta", "Ta", "Ta", "Ta", "Ta", "Ta", "Ta", "Ta", "Ta", "Ta", "Ta", "Ta", "Ta", "Ta", "Ta", "Ta"], "positions_A": [[7.509, 5.867, 17.138], [7.508, 7.31, 17.175], [6.261, 8.031, 17.132], [6.26, 9.475, 17.151], [5.005, 10.192, 17.162], [5.01, 11.634, 17.166], [3.759, 12.354, 17.136], [3.757, 13.8, 17.091], [2.506, 14.528, 17.127], [2.511, 15.97, 17.15], [10.005, 5.856, 17.013], [10.001, 7.313, 16.881], [8.744, 8.036, 17.079], [8.762, 9.471, 17.168], [7.513, 10.193, 17.158], [7.506, 11.637, 17.163], [6.258, 12.362, 17.161], [6.257, 13.805, 17.17], [5.009, 14.526, 17.094], [5.007, 15.968, 17.085], [12.496, 5.869, 17.011], [12.506, 7.307, 17.079], [11.268, 8.037, 16.991], [11.26, 9.472, 17.076], [10.01, 10.19, 17.083], [10.007, 11.638, 17.074], [8.753, 12.361, 17.131], [8.757, 13.8, 17.186], [7.51, 14.51, 17.101], [7.506, 15.958, 16.928], [15.012, 5.866, 17.03], [15.005, 7.305, 17.089], [13.757, 8.016, 17.01], [13.765, 9.473, 16.903], [12.502, 10.198, 17.011], [12.51, 11.633, 17.138], [11.263, 12.36, 17.119], [11.258, 13.802, 17.158], [10.006, 14.523, 17.145], [10.004, 15.965, 17.148], [17.503, 5.861, 17.125], [17.506, 7.308, 17.103], [16.253, 8.028, 17.1], [16.253, 9.47, 17.174], [15.017, 10.202, 17.088], [15.008, 11.637, 17.178], [13.758, 12.356, 17.136], [13.757, 13.801, 17.148], [12.507, 14.523, 17.133], [12.508, 15.966, 17.146], [0.002, 0.005, 14.197], [4.471, 1.546, 14.194], [0.9, 4.64, 14.22], [-2.679, 7.708, 14.228], [8.926, 3.098, 14.193], [5.344, 6.18, 14.191], [1.783, 9.29, 14.224], [4.452, 8.767, 13.399], [-3.568, 10.291, 13.403], [-0.884, 2.584, 13.398], [8.039, 5.674, 13.402], [7.143, 1.026, 13.401], [3.565, 4.122, 13.399], [-0.0, 7.219, 13.427], [2.678, 6.7, 12.697], [7.141, 8.246, 12.697], [9.819, 0.515, 12.697], [6.249, 3.608, 12.697], [-0.893, 9.792, 12.697], [1.785, 2.062, 12.697], [-1.785, 5.154, 12.697], [0.893, 4.638, 11.592], [5.356, 6.184, 11.592], [1.785, 9.277, 11.592], [4.463, 1.546, 11.592], [-2.678, 7.731, 11.592], [0.0, 0.0, 11.592], [8.926, 3.092, 11.592], [-0.893, 2.577, 10.713], [3.571, 4.123, 10.713], [0.0, 7.215, 10.713], [-3.571, 10.308, 10.713], [8.034, 5.669, 10.713], [4.463, 8.761, 10.713], [7.141, 1.031, 10.713], [9.819, 0.515, 9.868], [1.785, 2.062, 9.868], [-1.785, 5.154, 9.868], [7.141, 8.246, 9.868], [6.249, 3.608, 9.868], [2.678, 6.7, 9.868], [-0.893, 9.792, 9.868], [1.785, 9.277, 8.731], [12.497, 0.0, 8.731], [8.926, 3.092, 8.731], [5.356, 6.184, 8.731], [4.463, 1.546, 8.731], [0.893, 4.638, 8.731], [-2.678, 7.731, 8.731], [0.0, 7.215, 8.013], [4.463, 8.761, 8.013], [7.141, 1.031, 8.013], [3.571, 4.123, 8.013], [-3.571, 10.308, 8.013], [-0.893, 2.577, 8.013], [8.034, 5.669, 8.013], [-1.785, 5.154, 7.285], [2.678, 6.7, 7.285], [-0.893, 9.792, 7.285], [1.785, 2.062, 7.285], [7.141, 8.246, 7.285], [9.819, 0.515, 7.285], [6.249, 3.608, 7.285]]}}], "run_times": ["starting structure from the learned potential PET-MAD, 2 runs (106 to 113 atoms): 87 to 117 s each on 16 vCPUs (AMD EPYC).", "r²SCAN+rVV10 relaxation in our DFT code, 2 runs (106 to 113 atoms): 406 to 893 s each on 60 vCPUs (AMD EPYC).", "r²SCAN+rVV10 single point in our DFT code, 2 runs (106 to 113 atoms): 79 to 132 s each on 60 vCPUs (AMD EPYC).", "r²SCAN+rVV10 single points on the whole and its two parts in our DFT code, 2 runs (106 to 113 atoms): 104 to 142 s each on 60 vCPUs (AMD EPYC)."]}